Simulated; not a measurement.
{"formula": "Cs4SnO4", "space_group": "P2_1/c", "property": "infrared spectrum", "method": {"name": "r²SCAN+rVV10, from the harmonic vibrations at Γ and the Born charges, with the response to a field in r²SCAN", "program": "dft", "known_error": "In our tests of r²SCAN on 200 measured infrared and Raman lines of 41 crystals, half of the frequencies were within 1.6% and nine in ten within 7%, soft ones worst, but no intensity was compared with a measurement."}, "notes": ["By symmetry, the optical modes are 27Ag + 27Bg, seen in Raman spectra alone; and 26Au + 25Bu, seen in infrared spectra alone.", "Only a few kinds of bond are examined in naming a mode's motion, so it may also stretch others.", "The lines are at their harmonic, transverse frequencies. Stability away from Γ wasn't calculated. Intensities are areas, averaged over directions and for a mole of the formula as it's written. A relative one has the largest as 100, and is null where symmetry forbids the line. Brackets give the direction of the field that is absorbed. Only the main shares of the kinetic energy are given.", "The values leave out spin–orbit coupling.", "The remaining notes are on the crystal's structure and ground state.", "The gap in r²SCAN+rVV10 is typically 20 to 30% too narrow, by our tests."], "values": {"infrared_active_lines": 51, "strongest_line_cm-1": 583, "its_intensity_km_per_mol": 559, "total_intensity_km_per_mol": 3572, "highest_polar_longitudinal_frequency_cm-1": 644, "lines": [{"frequency_cm-1": 22, "symmetry": "Bg", "relative_intensity": null, "raman_active": true, "kinetic_energy": "Cs 72%, Sn 15%"}, {"frequency_cm-1": 30, "symmetry": "Ag", "relative_intensity": null, "raman_active": true, "kinetic_energy": "Cs 81%"}, {"frequency_cm-1": 31, "symmetry": "Au (∥ b)", "relative_intensity": 0, "raman_active": false, "kinetic_energy": "Cs 86%"}, {"frequency_cm-1": 35, "symmetry": "Ag", "relative_intensity": null, "raman_active": true, "kinetic_energy": "Cs 82%"}, {"frequency_cm-1": 39, "symmetry": "Bu (⊥ b)", "relative_intensity": 0, "raman_active": false, "kinetic_energy": "Cs 79%"}, {"frequency_cm-1": 39, "symmetry": "Bg", "relative_intensity": null, "raman_active": true, "kinetic_energy": "Cs 94%"}, {"frequency_cm-1": 40, "symmetry": "Au (∥ b)", "relative_intensity": 1, "raman_active": false, "kinetic_energy": "Cs 92%"}, {"frequency_cm-1": 43, "symmetry": "Bu (⊥ b)", "relative_intensity": 0, "raman_active": false, "kinetic_energy": "Cs 85%"}, {"frequency_cm-1": 44, "symmetry": "Ag", "relative_intensity": null, "raman_active": true, "kinetic_energy": "Cs 86%"}, {"frequency_cm-1": 45, "symmetry": "Bg", "relative_intensity": null, "raman_active": true, "kinetic_energy": "Cs 85%"}, {"frequency_cm-1": 47, "symmetry": "Au (∥ b)", "relative_intensity": 0, "raman_active": false, "kinetic_energy": "Cs 62%, Sn 22%, O 16%"}, {"frequency_cm-1": 48, "symmetry": "Ag", "relative_intensity": null, "raman_active": true, "kinetic_energy": "Cs 85%"}, {"frequency_cm-1": 49, "symmetry": "Bg", "relative_intensity": null, "raman_active": true, "kinetic_energy": "Cs 95%"}, {"frequency_cm-1": 50, "symmetry": "Au (∥ b)", "relative_intensity": 0, "raman_active": false, "kinetic_energy": "Cs 89%"}, {"frequency_cm-1": 51, "symmetry": "Ag", "relative_intensity": null, "raman_active": true, "kinetic_energy": "Cs 90%"}, {"frequency_cm-1": 51, "symmetry": "Bg", "relative_intensity": null, "raman_active": true, "kinetic_energy": "Cs 85%"}, {"frequency_cm-1": 52, "symmetry": "Au (∥ b)", "relative_intensity": 0, "raman_active": false, "kinetic_energy": "Cs 91%"}, {"frequency_cm-1": 54, "symmetry": "Bu (⊥ b)", "relative_intensity": 0, "raman_active": false, "kinetic_energy": "Cs 93%"}, {"frequency_cm-1": 58, "symmetry": "Au (∥ b)", "relative_intensity": 0, "raman_active": false, "kinetic_energy": "Cs 97%"}, {"frequency_cm-1": 61, "symmetry": "Bg", "relative_intensity": null, "raman_active": true, "kinetic_energy": "Cs 93%"}, {"frequency_cm-1": 61, "symmetry": "Ag", "relative_intensity": null, "raman_active": true, "kinetic_energy": "Cs 72%, Sn 19%"}, {"frequency_cm-1": 61, "symmetry": "Bu (⊥ b)", "relative_intensity": 0, "raman_active": false, "kinetic_energy": "Cs 96%"}, {"frequency_cm-1": 63, "symmetry": "Bu (⊥ b)", "relative_intensity": 0, "raman_active": false, "kinetic_energy": "Cs 83%"}, {"frequency_cm-1": 65, "symmetry": "Ag", "relative_intensity": null, "raman_active": true, "kinetic_energy": "Cs 89%"}, {"frequency_cm-1": 67, "symmetry": "Au (∥ b)", "relative_intensity": 0, "raman_active": false, "kinetic_energy": "Cs 93%"}, {"frequency_cm-1": 67, "symmetry": "Bg", "relative_intensity": null, "raman_active": true, "kinetic_energy": "Cs 75%, Sn 16%"}, {"frequency_cm-1": 69, "symmetry": "Bu (⊥ b)", "relative_intensity": 1, "raman_active": false, "kinetic_energy": "Cs 91%"}, {"frequency_cm-1": 69, "symmetry": "Bg", "relative_intensity": null, "raman_active": true, "kinetic_energy": "Cs 84%"}, {"frequency_cm-1": 70, "symmetry": "Ag", "relative_intensity": null, "raman_active": true, "kinetic_energy": "Cs 96%"}, {"frequency_cm-1": 70, "symmetry": "Bu (⊥ b)", "relative_intensity": 0, "raman_active": false, "kinetic_energy": "Cs 95%"}, {"frequency_cm-1": 71, "symmetry": "Au (∥ b)", "relative_intensity": 0, "raman_active": false, "kinetic_energy": "Cs 98%"}, {"frequency_cm-1": 73, "symmetry": "Ag", "relative_intensity": null, "raman_active": true, "kinetic_energy": "Cs 92%"}, {"frequency_cm-1": 73, "symmetry": "Bg", "relative_intensity": null, "raman_active": true, "kinetic_energy": "Cs 89%"}, {"frequency_cm-1": 75, "symmetry": "Au (∥ b)", "relative_intensity": 3, "raman_active": false, "kinetic_energy": "Cs 87%"}, {"frequency_cm-1": 79, "symmetry": "Ag", "relative_intensity": null, "raman_active": true, "kinetic_energy": "Cs 91%"}, {"frequency_cm-1": 79, "symmetry": "Ag", "relative_intensity": null, "raman_active": true, "kinetic_energy": "Cs 92%"}, {"frequency_cm-1": 80, "symmetry": "Au (∥ b)", "relative_intensity": 0, "raman_active": false, "kinetic_energy": "Cs 94%"}, {"frequency_cm-1": 83, "symmetry": "Bg", "relative_intensity": null, "raman_active": true, "kinetic_energy": "Cs 96%"}, {"frequency_cm-1": 84, "symmetry": "Bu (⊥ b)", "relative_intensity": 3, "raman_active": false, "kinetic_energy": "Cs 88%"}, {"frequency_cm-1": 86, "symmetry": "Bu (⊥ b)", "relative_intensity": 0, "raman_active": false, "kinetic_energy": "Cs 98%"}, {"frequency_cm-1": 86, "symmetry": "Ag", "relative_intensity": null, "raman_active": true, "kinetic_energy": "Cs 81%"}, {"frequency_cm-1": 88, "symmetry": "Bu (⊥ b)", "relative_intensity": 2, "raman_active": false, "kinetic_energy": "Cs 94%"}, {"frequency_cm-1": 89, "symmetry": "Au (∥ b)", "relative_intensity": 0, "raman_active": false, "kinetic_energy": "Cs 89%"}, {"frequency_cm-1": 89, "symmetry": "Bg", "relative_intensity": null, "raman_active": true, "kinetic_energy": "Cs 90%"}, {"frequency_cm-1": 96, "symmetry": "Bg", "relative_intensity": null, "raman_active": true, "kinetic_energy": "Cs 92%"}, {"frequency_cm-1": 99, "symmetry": "Ag", "relative_intensity": null, "raman_active": true, "kinetic_energy": "Cs 41%, O 36%, Sn 24%"}, {"frequency_cm-1": 100, "symmetry": "Au (∥ b)", "relative_intensity": 4, "raman_active": false, "kinetic_energy": "Cs 47%, O 34%, Sn 19%"}, {"frequency_cm-1": 102, "symmetry": "Bu (⊥ b)", "relative_intensity": 9, "raman_active": false, "kinetic_energy": "O 47%, Cs 30%, Sn 22%"}, {"frequency_cm-1": 105, "symmetry": "Bu (⊥ b)", "relative_intensity": 23, "raman_active": false, "kinetic_energy": "Cs 39%, Sn 34%, O 27%"}, {"frequency_cm-1": 106, "symmetry": "Bg", "relative_intensity": null, "raman_active": true, "kinetic_energy": "Sn 35%, Cs 33%, O 32%"}, {"frequency_cm-1": 109, "symmetry": "Bg", "relative_intensity": null, "raman_active": true, "kinetic_energy": "Cs 43%, O 32%, Sn 25%"}, {"frequency_cm-1": 109, "symmetry": "Ag", "relative_intensity": null, "raman_active": true, "kinetic_energy": "Sn 38%, Cs 34%, O 28%", "motion": "shifts SnO₄ groups"}, {"frequency_cm-1": 110, "symmetry": "Bu (⊥ b)", "relative_intensity": 29, "raman_active": false, "kinetic_energy": "Cs 40%, Sn 36%, O 25%", "motion": "shifts SnO₄ groups"}, {"frequency_cm-1": 111, "symmetry": "Au (∥ b)", "relative_intensity": 17, "raman_active": false, "kinetic_energy": "Cs 42%, O 35%, Sn 22%"}, {"frequency_cm-1": 112, "symmetry": "Ag", "relative_intensity": null, "raman_active": true, "kinetic_energy": "Cs 41%, O 34%, Sn 25%"}, {"frequency_cm-1": 114, "symmetry": "Au (∥ b)", "relative_intensity": 0, "raman_active": false, "kinetic_energy": "Sn 61%, O 23%, Cs 16%", "motion": "shifts SnO₄ groups"}, {"frequency_cm-1": 118, "symmetry": "Bg", "relative_intensity": null, "raman_active": true, "kinetic_energy": "Sn 43%, Cs 30%, O 27%", "motion": "shifts SnO₄ groups"}, {"frequency_cm-1": 121, "symmetry": "Bu (⊥ b)", "relative_intensity": 5, "raman_active": false, "kinetic_energy": "O 60%, Cs 20%, Sn 20%"}, {"frequency_cm-1": 126, "symmetry": "Ag", "relative_intensity": null, "raman_active": true, "kinetic_energy": "O 73%, Cs 15%", "motion": "turns SnO₄ groups"}, {"frequency_cm-1": 129, "symmetry": "Au (∥ b)", "relative_intensity": 6, "raman_active": false, "kinetic_energy": "O 79%", "motion": "turns SnO₄ groups"}, {"frequency_cm-1": 132, "symmetry": "Bg", "relative_intensity": null, "raman_active": true, "kinetic_energy": "O 80%, Cs 16%", "motion": "turns SnO₄ groups"}, {"frequency_cm-1": 133, "symmetry": "Ag", "relative_intensity": null, "raman_active": true, "kinetic_energy": "O 69%, Cs 20%", "motion": "turns SnO₄ groups"}, {"frequency_cm-1": 136, "symmetry": "Bg", "relative_intensity": null, "raman_active": true, "kinetic_energy": "O 77%", "motion": "turns SnO₄ groups"}, {"frequency_cm-1": 137, "symmetry": "Bu (⊥ b)", "relative_intensity": 2, "raman_active": false, "kinetic_energy": "O 81%", "motion": "turns SnO₄ groups"}, {"frequency_cm-1": 139, "symmetry": "Au (∥ b)", "relative_intensity": 2, "raman_active": false, "kinetic_energy": "O 68%, Cs 21%", "motion": "turns SnO₄ groups"}, {"frequency_cm-1": 147, "symmetry": "Bg", "relative_intensity": null, "raman_active": true, "kinetic_energy": "O 78%", "motion": "turns SnO₄ groups"}, {"frequency_cm-1": 152, "symmetry": "Au (∥ b)", "relative_intensity": 0, "raman_active": false, "kinetic_energy": "O 89%", "motion": "turns SnO₄ groups"}, {"frequency_cm-1": 155, "symmetry": "Ag", "relative_intensity": null, "raman_active": true, "kinetic_energy": "O 77%", "motion": "turns SnO₄ groups"}, {"frequency_cm-1": 160, "symmetry": "Bu (⊥ b)", "relative_intensity": 0, "raman_active": false, "kinetic_energy": "O 94%", "motion": "turns SnO₄ groups"}, {"frequency_cm-1": 209, "symmetry": "Ag", "relative_intensity": null, "raman_active": true, "kinetic_energy": "O 98%", "motion": "bends SnO₄ groups"}, {"frequency_cm-1": 217, "symmetry": "Bu (⊥ b)", "relative_intensity": 3, "raman_active": false, "kinetic_energy": "O 97%", "motion": "bends SnO₄ groups"}, {"frequency_cm-1": 217, "symmetry": "Bg", "relative_intensity": null, "raman_active": true, "kinetic_energy": "O 93%", "motion": "bends SnO₄ groups"}, {"frequency_cm-1": 229, "symmetry": "Au (∥ b)", "relative_intensity": 8, "raman_active": false, "kinetic_energy": "O 90%", "motion": "bends SnO₄ groups"}, {"frequency_cm-1": 235, "symmetry": "Bu (⊥ b)", "relative_intensity": 68, "raman_active": false, "kinetic_energy": "O 79%, Sn 21%", "motion": "bends SnO₄ groups"}, {"frequency_cm-1": 237, "symmetry": "Ag", "relative_intensity": null, "raman_active": true, "kinetic_energy": "O 82%, Sn 17%", "motion": "bends SnO₄ groups"}, {"frequency_cm-1": 243, "symmetry": "Au (∥ b)", "relative_intensity": 41, "raman_active": false, "kinetic_energy": "O 79%, Sn 20%", "motion": "bends SnO₄ groups"}, {"frequency_cm-1": 243, "symmetry": "Ag", "relative_intensity": null, "raman_active": true, "kinetic_energy": "O 93%", "motion": "bends SnO₄ groups"}, {"frequency_cm-1": 247, "symmetry": "Bg", "relative_intensity": null, "raman_active": true, "kinetic_energy": "O 94%", "motion": "bends SnO₄ groups"}, {"frequency_cm-1": 249, "symmetry": "Bu (⊥ b)", "relative_intensity": 4, "raman_active": false, "kinetic_energy": "O 87%", "motion": "bends SnO₄ groups"}, {"frequency_cm-1": 252, "symmetry": "Au (∥ b)", "relative_intensity": 6, "raman_active": false, "kinetic_energy": "O 89%", "motion": "bends SnO₄ groups"}, {"frequency_cm-1": 254, "symmetry": "Ag", "relative_intensity": null, "raman_active": true, "kinetic_energy": "O 82%, Sn 18%", "motion": "bends SnO₄ groups"}, {"frequency_cm-1": 261, "symmetry": "Bg", "relative_intensity": null, "raman_active": true, "kinetic_energy": "O 80%, Sn 18%", "motion": "bends SnO₄ groups"}, {"frequency_cm-1": 262, "symmetry": "Bu (⊥ b)", "relative_intensity": 50, "raman_active": false, "kinetic_energy": "O 84%", "motion": "bends SnO₄ groups"}, {"frequency_cm-1": 265, "symmetry": "Bu (⊥ b)", "relative_intensity": 18, "raman_active": false, "kinetic_energy": "O 87%", "motion": "bends SnO₄ groups"}, {"frequency_cm-1": 270, "symmetry": "Bg", "relative_intensity": null, "raman_active": true, "kinetic_energy": "O 86%", "motion": "bends SnO₄ groups"}, {"frequency_cm-1": 279, "symmetry": "Au (∥ b)", "relative_intensity": 12, "raman_active": false, "kinetic_energy": "O 96%", "motion": "bends SnO₄ groups"}, {"frequency_cm-1": 291, "symmetry": "Bg", "relative_intensity": null, "raman_active": true, "kinetic_energy": "O 91%", "motion": "bends SnO₄ groups"}, {"frequency_cm-1": 301, "symmetry": "Ag", "relative_intensity": null, "raman_active": true, "kinetic_energy": "O 90%", "motion": "bends SnO₄ groups"}, {"frequency_cm-1": 309, "symmetry": "Au (∥ b)", "relative_intensity": 0, "raman_active": false, "kinetic_energy": "O 90%", "motion": "bends SnO₄ groups"}, {"frequency_cm-1": 579, "symmetry": "Ag", "relative_intensity": null, "raman_active": true, "kinetic_energy": "O 87%", "motion": "stretches Sn–O antisymmetrically"}, {"frequency_cm-1": 582, "symmetry": "Bu (⊥ b)", "relative_intensity": 56, "raman_active": false, "kinetic_energy": "O 87%", "motion": "stretches Sn–O antisymmetrically"}, {"frequency_cm-1": 583, "symmetry": "Au (∥ b)", "relative_intensity": 100, "raman_active": false, "kinetic_energy": "O 87%", "motion": "stretches Sn–O antisymmetrically"}, {"frequency_cm-1": 586, "symmetry": "Ag", "relative_intensity": null, "raman_active": true, "kinetic_energy": "O 87%", "motion": "stretches Sn–O antisymmetrically"}, {"frequency_cm-1": 587, "symmetry": "Bg", "relative_intensity": null, "raman_active": true, "kinetic_energy": "O 86%", "motion": "stretches Sn–O antisymmetrically"}, {"frequency_cm-1": 589, "symmetry": "Bu (⊥ b)", "relative_intensity": 77, "raman_active": false, "kinetic_energy": "O 86%", "motion": "stretches Sn–O antisymmetrically"}, {"frequency_cm-1": 591, "symmetry": "Au (∥ b)", "relative_intensity": 4, "raman_active": false, "kinetic_energy": "O 87%", "motion": "stretches Sn–O antisymmetrically"}, {"frequency_cm-1": 595, "symmetry": "Bg", "relative_intensity": null, "raman_active": true, "kinetic_energy": "O 88%", "motion": "stretches Sn–O antisymmetrically"}, {"frequency_cm-1": 601, "symmetry": "Bu (⊥ b)", "relative_intensity": 75, "raman_active": false, "kinetic_energy": "O 88%", "motion": "stretches Sn–O antisymmetrically"}, {"frequency_cm-1": 603, "symmetry": "Au (∥ b)", "relative_intensity": 0, "raman_active": false, "kinetic_energy": "O 86%", "motion": "stretches Sn–O antisymmetrically"}, {"frequency_cm-1": 615, "symmetry": "Ag", "relative_intensity": null, "raman_active": true, "kinetic_energy": "O 86%", "motion": "stretches Sn–O antisymmetrically"}, {"frequency_cm-1": 616, "symmetry": "Bg", "relative_intensity": null, "raman_active": true, "kinetic_energy": "O 87%", "motion": "stretches Sn–O antisymmetrically"}, {"frequency_cm-1": 638, "symmetry": "Bg", "relative_intensity": null, "raman_active": true, "kinetic_energy": "O 99%", "motion": "stretches Sn–O symmetrically"}, {"frequency_cm-1": 640, "symmetry": "Bu (⊥ b)", "relative_intensity": 2, "raman_active": false, "kinetic_energy": "O 99%", "motion": "stretches Sn–O symmetrically"}, {"frequency_cm-1": 640, "symmetry": "Ag", "relative_intensity": null, "raman_active": true, "kinetic_energy": "O 100%", "motion": "stretches Sn–O symmetrically"}, {"frequency_cm-1": 642, "symmetry": "Au (∥ b)", "relative_intensity": 1, "raman_active": false, "kinetic_energy": "O 99%", "motion": "stretches Sn–O symmetrically"}]}, "structure": {"cell": {"a": 11.756, "b": 7.211, "c": 11.526, "beta": 111.82}, "sites": [["Cs", "4e", 0.068, 0.078, 0.2108], ["Cs", "4e", 0.1549, 0.6171, 0.0744], ["Cs", "4e", 0.3753, 0.6722, 0.8933], ["Cs", "4e", 0.4184, 0.1767, 0.7869], ["Sn", "4e", 0.2387, 0.1208, 0.9885], ["O", "4e", 0.0812, 0.2251, 0.9802], ["O", "4e", 0.2068, 0.5171, 0.3315], ["O", "4e", 0.3166, 0.5368, 0.6379], ["O", "4e", 0.3508, 0.1692, 0.5005]], "relaxed_in": "r²SCAN+rVV10", "starting_structure": "a measured one from the Crystallography Open Database"}, "ground_state": {"method": "r²SCAN+rVV10", "program": "dft", "energy_above_hull_meV_per_atom": 0, "magnetic_order": "none"}, "notes_on_the_results": {"notes": ["The Born charges, as means over directions and each element's atoms, are 1.33 for Cs, 2.89 for Sn and −2.05 for O. A line's dipole needn't follow from the mean Born charges, since their principal values run from 0.94 to 1.55 for Cs and from −2.66 to −1.67 for O.", "The remaining notes are on the crystal's structure and ground state.", "An estimate puts this formula's other structure higher. It rests on a stored DFT result in the DFT code's r²SCAN, shifted by a fit to the scale of the DFT code's r²SCAN+rVV10. Only the shift depends on a structure that a learned potential relaxed."]}, "run_times": {"this_property": ["r²SCAN+rVV10 finite-difference Γ-point phonons with their ground state (36 atoms, 12 k-points): 9.1 min on 16 vCPUs (Intel Xeon).", "r²SCAN DFPT permittivity and Born charges with their ground state (36 atoms, 12 k-points, further k-points of its own for the field's response): 70 s on 16 vCPUs (AMD EPYC).", "Together these used 2.7 vCPU-hours."]}}